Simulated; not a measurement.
{"material": "P-3m1 NiTe₂(0001) on Pnma ZrGe(110)", "family": "joints between two conductors", "design": {"substrate": "ZrGe", "film": "NiTe2", "fit": 1}, "method": "One abrupt interface between two stoichiometric slabs in vacuum, at 0 K, with the film strained to the substrate. Indices are on the axes of each space group's standard setting. Each crystal was relaxed beforehand in r²SCAN+rVV10 in VASP. The learned potential PET-MAD ranked its faces and endings, and with D3 chose the arrangement, and but for magnetic metals and some other magnets set the film's thinning and inner displacements and each slab's far face, which DFT holds as they are. r²SCAN+rVV10 in our DFT code (PAW, 480 eV, dipole correction) relaxed up to 6 Å on each side of the interface, and the same atoms of each slab alone, for up to three pairs of endings. The values are those of the pair with the highest work of separation less the cost of its two cuts, which is the potential's less what the bare slabs gain in DFT.", "check_against_measurements": {"summary": "The works were compared with published values for 30 pairs. The 6 pairs of solid elements, whose values rest on estimated surface energies, were 0.27 J/m² off (root mean square), but the 24 of a metal on a carbide, nitride or boride, mostly measured as liquid drops and then raised by 28% (the median by which the solid metals' calculated surface energies exceed their liquids' measured surface tensions), were 1.3 J/m² too high on average, and their differences hardly beat predicting none (1.15 against 1.26 J/m²). The work functions of 41 faces, nearly all of elements, were 0.31 eV off, and 0.11 eV too low on average. Works between other compounds, and the distance, are unchecked. About a fifth of the library was added after this comparison: most of its magnets, ordered alloys and semimetals, every crystal of over 24 atoms, and those with Pr, Nd or a noble gas.", "properties": {"work of separation": {"bar": "missed, with an error in a change of 1.18 J/m², against a bar of 0.45 and 1.44 for predicting no change", "least_change_taken_as_resolved": "1.45 J/m²"}, "contact potential": {"bar": "missed, with an error in a change of 0.41 eV, against a bar of 0.30 and 0.82 for predicting no change", "least_change_taken_as_resolved": "0.45 eV"}}}, "warnings": ["Nothing tests how far the two crystals would react in time, or whether this interface could be grown. Other faces, endings or oxygen contents can give very different values."], "caution": "Some of these results are doubtful; see the notes after them.", "substrate": {"formula": "ZrGe", "space_group": "Pnma", "lattice_lengths_A": [7.081, 3.903, 5.399], "face": "(110)", "cells_in_the_ending": 1, "outer_planes_before_relaxing": "Ge, Zr at 0.4 Å, Zr at 0.9 Å, Ge at 1.4 Å", "on_the_relaxed_bare_face": "each element's outermost atom lies at a depth of 0.0 Å for Ge and 0.6 Å for Zr", "bare_work_function_eV": 4.01}, "film": {"formula": "NiTe2", "space_group": "P-3m1", "lattice_lengths_A": [3.849, 3.849, 5.288], "face": "(0001)", "cells_in_the_ending": 1, "outer_planes_before_relaxing": "Te, Ni at 1.3 Å, Te at 2.6 Å", "on_the_relaxed_bare_face": "each element's outermost atom lies at a depth of 0.0 Å for Te and 1.4 Å for Ni", "note": "The lattice lengths are the unstrained crystal's, and the bare levels the strained film's.", "bare_work_function_eV": 4.67}, "fit": "11 cells of NiTe₂(0001) on 3 of ZrGe(110), with [5-4-10] along [1-11], in 131.0 Å² and 183 atoms; the film is strained by −2.8% and −4.5% in the plane and +6.0% along its normal", "values": {"work_of_separation_J_per_m2": 1.17, "shortest_distance_across_A": 2.73, "contact_potential_eV": 0.66}, "standard_errors": {}, "definitions": {"work_of_separation_J_per_m2": "The energy to part the interface into two relaxed slabs, with the film still strained.", "shortest_distance_across_A": "The shortest distance between an atom of the substrate and one of the film.", "contact_potential_eV": "The film's work function less the substrate's, on the bare faces that join."}, "search": ["the learned potential PET-MAD, with D3's dispersion, relaxed 32 placings of 2 pairs of endings, and has a work of separation of 1.36 J/m² for this one", "ZrGe ends, before relaxing and in one cell of its face, in Ge, Zr at 0.4 Å, Zr at 0.9 Å, Ge at 1.4 Å", "NiTe₂ ends, before relaxing and in one cell of its face, in Te, Ni at 1.3 Å, Te at 2.6 Å"], "other_endings": ["in the same DFT with ZrGe ending in Zr, Ge at 0.4 Å, Ge at 0.8 Å, Zr at 1.2 Å, which ranks 0.04 J/m² behind: contact potential +0.96 eV and work of separation 1.11 J/m², with a bare work function of 3.71 eV for ZrGe and Te–Ge nearest across (its joined cell's furthest atom, of Te, moved 0.62 Å)"], "bonding": "shortest distance across 2.73 Å (Te–Ge, the film's atom first); contacts within 1.17 times their covalent radii and 0.7 Å of both atoms' shortest: Te–Ge 4.6 per nm² at 2.73–2.97 Å, Te–Zr 10.7 per nm² at 2.91–3.18 Å", "structure": {"cell_A": [[5.399, 8.085, 0.0], [-10.799, 8.085, 0.0], [0.0, 0.0, 40.96]], "symbols": "Ge Zr Zr Ge Ge Zr Zr Ge Ge Zr Zr Ge Ge Zr Zr Ge Ge Zr Zr Ge Ge Zr Zr Ge Ge Zr Zr Ge Ge Zr Zr Ge Ge Zr Zr Ge Ge Zr Zr Ge Ge Zr Zr Ge Ge Zr Zr Ge Ge Zr Zr Ge Ge Zr Zr Ge Ge Zr Zr Ge Ge Zr Zr Ge Ge Zr Zr Ge Ge Zr Zr Ge Ge Zr Zr Ge Ge Zr Zr Ge Ge Zr Zr Ge Te Ni Te Te Ni Te Te Ni Te Te Ni Te Te Ni Te Te Ni Te Te Ni Te Te Ni Te Te Ni Te Te Ni Te Te Ni Te Te Ni Te Te Ni Te Te Ni Te Te Ni Te Te Ni Te Te Ni Te Te Ni Te Te Ni Te Te Ni Te Te Ni Te Te Ni Te Te Ni Te Te Ni Te Te Ni Te Te Ni Te Te Ni Te Te Ni Te Te Ni Te Te Ni Te Te Ni Te Te Ni Te Te Ni Te", "substrate_atoms": 84, "positions_from_the_learned_potential_A": [[-4.76, 13.84, 6.58], [-2.08, 13.2, 7.24], [-8.81, 8.08, 7.77], [-6.16, 7.48, 7.71], [-3.42, 10.78, 8.15], [-0.66, 9.95, 8.87], [-4.71, 13.07, 9.29], [-1.88, 12.25, 9.75], [-10.05, 7.61, 10.09], [-7.41, 6.82, 10.48], [-3.42, 9.97, 10.97], [-0.85, 9.14, 11.46], [-3.53, 12.6, 11.76], [-0.71, 11.78, 12.2], [-4.69, 14.91, 12.7], [-7.28, 6.02, 13.1], [-4.55, 9.47, 13.44], [-1.99, 8.62, 13.96], [-3.39, 11.79, 14.39], [-0.79, 10.96, 14.81], [-3.5, 14.45, 15.11], [-6.07, 5.54, 15.54], [-4.67, 8.67, 16.05], [-7.19, 7.81, 16.63], [-4.6, 11.24, 16.98], [-2.0, 10.48, 17.21], [-3.36, 13.62, 17.65], [-6.18, 4.76, 18.15], [0.64, 5.75, 6.58], [3.32, 5.12, 7.24], [1.99, 8.08, 7.77], [4.63, 7.48, 7.71], [-8.82, 10.78, 8.15], [-6.06, 9.95, 8.87], [0.69, 4.98, 9.29], [-7.28, 12.25, 9.75], [0.75, 7.61, 10.09], [3.39, 6.82, 10.48], [-8.82, 9.97, 10.97], [-6.25, 9.14, 11.46], [1.87, 4.52, 11.76], [-6.11, 11.78, 12.2], [0.71, 6.82, 12.7], [3.53, 6.02, 13.12], [0.84, 1.4, 13.44], [-7.39, 8.64, 13.91], [2.0, 3.7, 14.41], [-6.19, 10.95, 14.84], [1.91, 6.37, 15.14], [-6.08, 13.58, 15.59], [-10.11, 8.64, 16.05], [3.57, 7.79, 16.68], [0.78, 3.11, 16.97], [-7.34, 10.48, 17.31], [2.0, 5.47, 17.7], [-6.06, 13.09, 18.34], [-4.76, 5.75, 6.58], [-2.08, 5.12, 7.24], [-3.41, 8.08, 7.77], [-0.77, 7.48, 7.71], [-3.42, 2.7, 8.15], [-0.66, 1.87, 8.87], [-4.71, 4.98, 9.29], [-1.88, 4.16, 9.75], [-4.65, 7.61, 10.09], [-2.01, 6.82, 10.48], [1.98, 9.97, 10.97], [-0.85, 1.05, 11.46], [-3.53, 4.52, 11.76], [-0.71, 3.69, 12.2], [-4.69, 6.82, 12.7], [-1.9, 6.02, 13.09], [0.85, 9.47, 13.45], [3.41, 8.64, 13.94], [-3.39, 3.72, 14.4], [-0.82, 2.88, 14.89], [-3.47, 6.34, 15.25], [-0.69, 5.56, 15.51], [0.65, 8.64, 16.07], [-1.95, 7.79, 16.79], [0.77, 11.27, 16.93], [-2.01, 2.37, 17.4], [-3.47, 5.57, 17.99], [-0.72, 4.81, 18.07], [0.02, 10.14, 34.38], [-1.29, 11.84, 32.96], [-2.1, 9.86, 31.59], [0.03, 10.07, 28.74], [-1.28, 11.78, 27.36], [-2.1, 9.81, 25.97], [0.09, 9.97, 22.99], [-1.25, 11.7, 21.68], [-2.01, 9.82, 20.09], [0.51, 6.46, 34.38], [-0.79, 8.16, 32.96], [-1.61, 6.19, 31.59], [0.52, 6.4, 28.74], [-0.79, 8.1, 27.36], [-1.61, 6.13, 25.97], [0.45, 6.45, 23.02], [-0.81, 8.14, 21.6], [-1.58, 6.16, 20.28], [-2.43, 4.26, 34.38], [-3.74, 5.96, 32.96], [-4.55, 3.98, 31.59], [-2.43, 4.19, 28.74], [-3.74, 5.9, 27.36], [-4.55, 3.93, 25.97], [-2.45, 4.24, 23.14], [-3.76, 5.84, 21.62], [-4.41, 3.75, 20.3], [-6.85, 13.08, 34.38], [2.64, 6.69, 32.96], [1.83, 4.72, 31.59], [-6.85, 13.01, 28.74], [2.64, 6.63, 27.36], [1.83, 4.66, 25.97], [-6.75, 12.9, 23.35], [2.68, 6.47, 21.98], [1.81, 4.65, 20.48], [1.0, 2.79, 34.38], [-0.3, 4.49, 32.96], [-1.12, 2.51, 31.59], [1.01, 2.72, 28.74], [-0.3, 4.43, 27.36], [-1.12, 2.46, 25.97], [1.03, 2.68, 23.09], [-0.38, 4.38, 21.72], [-1.08, 2.32, 20.32], [3.46, 8.67, 34.38], [2.15, 10.37, 32.96], [1.34, 8.39, 31.59], [3.46, 8.6, 28.74], [2.15, 10.31, 27.36], [1.34, 8.34, 25.97], [3.43, 8.52, 23.14], [2.28, 10.28, 21.83], [1.62, 8.22, 18.78], [-3.41, 11.61, 34.38], [-4.72, 13.31, 32.96], [-5.54, 11.33, 31.59], [-3.41, 11.54, 28.74], [-4.72, 13.25, 27.36], [-5.53, 11.28, 25.97], [-3.45, 11.36, 23.0], [-4.71, 13.26, 22.01], [-5.98, 10.87, 19.98], [-6.36, 9.4, 34.38], [-7.67, 11.1, 32.96], [-8.48, 9.13, 31.59], [-6.35, 9.34, 28.74], [-7.66, 11.04, 27.36], [-8.48, 9.07, 25.97], [-6.32, 9.25, 22.83], [-7.66, 11.09, 21.8], [-8.95, 8.34, 18.72], [-9.3, 7.2, 34.38], [0.19, 0.81, 32.96], [-6.03, 15.01, 31.59], [-9.3, 7.13, 28.74], [0.19, 0.75, 27.36], [-6.03, 14.95, 25.97], [-9.1, 7.25, 23.03], [0.22, 0.71, 21.79], [-6.08, 14.85, 20.61], [-2.92, 7.93, 34.38], [-4.23, 9.63, 32.96], [-5.05, 7.66, 31.59], [-2.92, 7.87, 28.74], [-4.23, 9.57, 27.36], [-5.04, 7.6, 25.97], [-3.0, 7.85, 22.93], [-4.19, 9.48, 21.38], [-5.03, 7.47, 19.95], [-5.87, 5.73, 34.38], [-7.18, 7.43, 32.96], [-2.59, 13.54, 31.59], [-5.86, 5.66, 28.74], [-7.17, 7.37, 27.36], [-2.59, 13.48, 25.97], [-5.8, 5.53, 23.1], [-7.04, 7.2, 21.61], [-2.73, 13.36, 20.47]], "relaxed_positions_A": [[-4.76, 13.84, 6.58], [-2.08, 13.2, 7.24], [-8.81, 8.08, 7.77], [-6.16, 7.48, 7.71], [-3.42, 10.78, 8.15], [-0.66, 9.95, 8.87], [-4.71, 13.07, 9.29], [-1.88, 12.25, 9.75], [-10.05, 7.61, 10.09], [-7.41, 6.82, 10.48], [-3.42, 9.97, 10.97], [-0.85, 9.14, 11.46], [-3.53, 12.6, 11.76], [-0.71, 11.78, 12.2], [-4.69, 14.91, 12.7], [-7.28, 6.04, 13.12], [-4.56, 9.48, 13.44], [-2.01, 8.64, 13.95], [-3.37, 11.81, 14.4], [-0.77, 10.97, 14.83], [-3.5, 14.47, 15.13], [-6.08, 5.55, 15.55], [-4.63, 8.69, 16.06], [-7.15, 7.85, 16.64], [-4.56, 11.27, 17.01], [-1.98, 10.49, 17.23], [-3.33, 13.66, 17.68], [-6.16, 4.77, 18.17], [0.64, 5.75, 6.58], [3.32, 5.12, 7.24], [1.99, 8.08, 7.77], [4.63, 7.48, 7.71], [-8.82, 10.78, 8.15], [-6.06, 9.95, 8.87], [0.69, 4.98, 9.29], [-7.28, 12.25, 9.75], [0.75, 7.61, 10.09], [3.39, 6.82, 10.48], [-8.82, 9.97, 10.97], [-6.25, 9.14, 11.46], [1.87, 4.52, 11.76], [-6.11, 11.78, 12.2], [0.71, 6.82, 12.7], [3.53, 6.02, 13.14], [0.81, 1.42, 13.45], [-7.4, 8.67, 13.92], [2.02, 3.72, 14.41], [-6.16, 10.97, 14.87], [1.91, 6.39, 15.15], [-6.09, 13.62, 15.6], [-10.06, 8.68, 16.08], [3.62, 7.84, 16.69], [0.81, 3.14, 17.0], [-7.33, 10.51, 17.32], [1.99, 5.53, 17.71], [-6.07, 13.04, 18.29], [-4.76, 5.75, 6.58], [-2.08, 5.12, 7.24], [-3.41, 8.08, 7.77], [-0.77, 7.48, 7.71], [-3.42, 2.7, 8.15], [-0.66, 1.87, 8.87], [-4.71, 4.98, 9.29], [-1.88, 4.16, 9.75], [-4.65, 7.61, 10.09], [-2.01, 6.82, 10.48], [1.98, 9.97, 10.97], [-0.85, 1.05, 11.46], [-3.53, 4.52, 11.76], [-0.71, 3.69, 12.2], [-4.69, 6.82, 12.7], [-1.9, 6.02, 13.12], [0.83, 9.49, 13.45], [3.4, 8.66, 13.94], [-3.38, 3.73, 14.4], [-0.79, 2.89, 14.88], [-3.48, 6.35, 15.27], [-0.69, 5.57, 15.52], [0.68, 8.67, 16.09], [-1.91, 7.81, 16.78], [0.8, 11.3, 16.94], [-1.99, 2.42, 17.36], [-3.47, 5.6, 18.05], [-0.71, 4.84, 18.1], [0.02, 10.12, 34.43], [-1.29, 11.83, 33.01], [-2.1, 9.85, 31.64], [0.03, 10.06, 28.79], [-1.28, 11.76, 27.41], [-2.1, 9.79, 26.02], [0.11, 10.0, 23.07], [-1.24, 11.72, 21.73], [-1.97, 9.82, 20.15], [0.51, 6.45, 34.43], [-0.8, 8.15, 33.01], [-1.61, 6.18, 31.64], [0.52, 6.39, 28.79], [-0.79, 8.09, 27.41], [-1.61, 6.12, 26.02], [0.49, 6.44, 23.09], [-0.77, 8.14, 21.69], [-1.51, 6.19, 20.33], [-2.43, 4.24, 34.43], [-3.74, 5.95, 33.01], [-4.56, 3.97, 31.64], [-2.43, 4.18, 28.79], [-3.74, 5.89, 27.41], [-4.55, 3.91, 26.02], [-2.44, 4.24, 23.15], [-3.74, 5.85, 21.63], [-4.43, 3.76, 20.35], [-6.85, 13.06, 34.43], [2.64, 6.68, 33.01], [1.83, 4.71, 31.64], [-6.85, 13.0, 28.79], [2.64, 6.62, 27.41], [1.83, 4.65, 26.02], [-6.78, 12.91, 23.47], [2.72, 6.48, 22.06], [1.84, 4.68, 20.53], [1.0, 2.77, 34.43], [-0.3, 4.48, 33.01], [-1.12, 2.5, 31.64], [1.01, 2.71, 28.79], [-0.3, 4.42, 27.41], [-1.12, 2.44, 26.02], [1.05, 2.67, 23.11], [-0.36, 4.39, 21.77], [-1.08, 2.34, 20.35], [3.46, 8.65, 34.43], [2.15, 10.36, 33.01], [1.34, 8.38, 31.64], [3.46, 8.59, 28.79], [2.15, 10.3, 27.41], [1.34, 8.32, 26.02], [3.49, 8.55, 23.18], [2.29, 10.29, 21.88], [1.69, 8.25, 18.79], [-3.41, 11.59, 34.43], [-4.72, 13.3, 33.01], [-5.54, 11.32, 31.64], [-3.41, 11.53, 28.79], [-4.72, 13.24, 27.41], [-5.53, 11.26, 26.02], [-3.43, 11.36, 23.04], [-4.76, 13.22, 22.07], [-5.95, 10.92, 20.05], [-6.36, 9.39, 34.43], [-7.67, 11.09, 33.01], [-8.48, 9.12, 31.64], [-6.36, 9.33, 28.79], [-7.66, 11.03, 27.41], [-8.48, 9.06, 26.02], [-6.31, 9.25, 22.83], [-7.63, 11.14, 21.87], [-8.89, 8.35, 18.77], [-9.3, 7.18, 34.43], [0.19, 0.8, 33.01], [-6.03, 15.0, 31.64], [-9.3, 7.12, 28.79], [0.19, 0.74, 27.41], [-6.03, 14.94, 26.02], [-9.1, 7.22, 23.05], [0.24, 0.71, 21.81], [-6.06, 14.85, 20.65], [-2.92, 7.92, 34.43], [-4.23, 9.62, 33.01], [-5.05, 7.65, 31.64], [-2.92, 7.86, 28.79], [-4.23, 9.56, 27.41], [-5.04, 7.59, 26.02], [-2.94, 7.84, 22.96], [-4.16, 9.47, 21.43], [-5.04, 7.49, 19.99], [-5.87, 5.71, 34.43], [-7.18, 7.42, 33.01], [-2.59, 13.53, 31.64], [-5.86, 5.65, 28.79], [-7.17, 7.36, 27.41], [-2.59, 13.47, 26.02], [-5.77, 5.55, 23.11], [-7.05, 7.18, 21.64], [-2.76, 13.34, 20.52]], "largest_force_eV_per_A": 0.025}, "notes_on_the_results": {"warnings": ["The joined cell has rearranged, moving an atom of Te in NiTe₂ by 1.8 Å, and another search could end elsewhere.", "The crystals have begun to react or mix, and the values include that. These atoms have lost at least half of their shortest bonds to their own crystal, and are bonded to the other: 2 Te of NiTe₂ (from Ni to Ge)."]}, "run_times": ["structure search with the learned potential PET-MAD and D3 (183 atoms): 284 s on 16 vCPUs (AMD EPYC).", "r²SCAN+rVV10 relaxation of a slab in our DFT code, 5 runs (84 to 183 atoms): 60 to 829 s each on 16 vCPUs (AMD EPYC).", "r²SCAN+rVV10 single point of a slab in our DFT code, 2 runs (183 atoms): 440 to 530 s each on 60 vCPUs (Intel Xeon).", "r²SCAN+rVV10 single point of a slab in our DFT code, 3 runs (84 to 99 atoms): 127 to 469 s each on 16 vCPUs (AMD EPYC, Intel Xeon)."]}